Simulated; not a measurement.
{"formula": "Ag2F3", "space_group": "C2/c", "property": "relaxed structure and formation energy", "method": {"name": "r²SCAN", "program": "dft", "known_error": "On oxides and halides in our tests, it missed measured formation enthalpies by 0.07 eV per atom and volumes by 1% on average. Its competing phases and elements may have used one too. Put on one zero, their energies agreed within 0.13 meV per atom in nine of ten, but about one magnetic run in fifty ended in another state."}, "notes": ["The hull is built from a list of measured and predicted phases of these elements, in the same method. Most of those were relaxed by a learned potential and then loosely by DFT, which in a few left the potential's cell as it was.", "In our tests the cohesive energies of 22 transition metals missed by 0.4 eV per atom on average, and a compound carries its elements' errors in proportion.", "A label such as Ag1 counts that element's sites, in the structure's order.", "The formation energy is relative to fcc Ag and F₂ molecules.", "Its gap is called direct or indirect in the zone of the magnetic cell, which is twice as large as the crystal's primitive cell and folds its bands.", "r²SCAN can choose the wrong magnetic order, or give one to a crystal that really has none."], "caution": "Some of these results are doubtful; see the notes after them.", "structure": {"cell": {"a": 9.517, "b": 6.354, "c": 5.746, "beta": 122.72}, "sites": [["Ag", "4c", 0.25, 0.25, 0], ["Ag", "4e", 0, 0.2426, 0.25], ["F", "4e", 0, 0.8639, 0.25], ["F", "8f", 0.2059, 0.4059, 0.6471]], "relaxed_in": "r²SCAN", "before_relaxation": {"source": "a calculated one from the Alexandria database", "space_group": "R-3", "cell": {"a": 6.052, "c": 14.623}, "sites": [["Ag", "3a", 0, 0, 0], ["Ag", "3b", 0, 0, 0.5], ["Ag", "6c", 0, 0, 0.244], ["F", "18f", 0.0025, 0.3897, 0.7512]]}}, "values": {"formation_energy_eV_per_atom": -1.249, "energy_above_hull_meV_per_atom": 18, "cohesive_energy_eV_per_atom": 2.92, "band_gap_eV": 0.6, "gap_is_direct": false, "least_direct_gap_eV": 0.72, "density_g_per_cm3": 6.2, "volume_Å3_per_atom": 14.62, "magnetic_order": "antiferromagnetic", "kind_of_order_is_decided_in_this_method": false, "net_moment_μB_per_formula_unit": 0.0, "dimensions_of_bonding": 3, "is_polar": false, "nearest_neighbours_Å": {"Ag–F": 2.09}, "neighbours": {"Ag1": "6 F (2 at 2.09, 2 at 2.13 and 2 at 2.46 Å) [AgF₆ octahedron, uneven bonds, angles 79 to 101°]", "Ag2": "5 F (2 at 2.30, 1 at 2.41 and 2 at 2.70 Å) [2 more F at 2.95 Å]", "F1": "3 Ag (2 at 2.13 and 1 at 2.41 Å, the nearest two 140° apart)", "F2": "4 Ag at 2.09 to 2.70 Å"}, "shortest_distances_of_other_pairs_Å": {"Ag–Ag": 3.38}, "lowest_mixture_of_other_formulas": [{"formula": "Ag3F4", "space_group": "I-42d", "share_of_atoms": 0.7, "formation_energy_eV_per_atom": -1.241, "structure_is_by_analogy": true}, {"formula": "AgF2", "space_group": "Pbca", "share_of_atoms": 0.3, "formation_energy_eV_per_atom": -1.328, "structure_is_from": "the Materials Project"}], "energy_above_that_mixture_meV_per_atom": 18}, "notes_on_the_results": {"notes": ["DFT reaches this structure both by itself and after a learned potential has taken the relaxation's first steps. No distortion of lower symmetry was looked for, except any that an order of spins or orbitals brings, so the crystal may be unstable against one.", "The crystal's relaxation began in space group R-3 with 10 atoms in the primitive cell, and didn't keep that symmetry.", "Through its 6 F, Ag1 shares edges with 2 Ag, and corners with 12 Ag (Ag–F–Ag 89 to 141°). Through its 5 F, Ag2 shares edges with 4 Ag, and corners with 6 Ag (Ag–F–Ag 89 to 111°).", "Another structure of this formula, one from the Materials Project in space group R-3c, lies 36 meV per atom above the crystal.", "The magnetic order is undecided, since the states that were compared may fill their orbitals differently.", "Against the structure on which the magnetic orders were first compared, the lowest one's relaxation strains the crystal by up to 4.7% and shifts atoms by up to 0.25 Å.", "Without a U, the gap in r²SCAN of a compound with moments on an open d shell can be several times too narrow."]}, "run_times": {"relaxation_and_ground_state": ["The learned potential PET-MAD, first guess at the structure, which DFT may not use (10 atoms): 17 s on 4 vCPUs (Intel Xeon).", "r²SCAN single point, 15 runs (10 atoms): from 7 s to 19 s (both of those: 5×5×5 k-mesh, spin-polarised, light settings) on 4 vCPUs (AMD EPYC), summing to 3.1 min.", "r²SCAN single point, 5 runs (20 atoms, spin-polarised, light settings): from 8 s (64 k-points) to 24 s (108 k-points) on 16 vCPUs (AMD EPYC), summing to 65 s.", "r²SCAN relaxation, 10 runs: from 6 s (10 atoms, 98 k-points, spin-polarised, 2 steps) to 1.9 min (20 atoms, 126 k-points, spin-polarised, 13 steps) on 16 vCPUs (AMD EPYC), summing to 7.5 min.", "r²SCAN single point, 2 runs (20 atoms, 108 k-points, spin-polarised, light settings): 56 to 59 s each on 16 vCPUs (AMD EPYC).", "r²SCAN single point with band energies, 2 runs (20 atoms, 320 k-points, spin-polarised): 63 s (bands at 29 k-points) and 91 s (bands at 233 k-points) on 16 vCPUs (AMD EPYC).", "Together these used 3.7 vCPU-hours."]}}